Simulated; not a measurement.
{"material": "amorphous SiO₂/largely crystalline HfO₂ with an oxide layer of 75% Zr and 25% Sn", "family": "dipole layers between amorphous silica and largely crystalline hafnia", "design": {"dopant": "Zr", "codopant": "Sn", "share": 25}, "added_cations_1e14_per_cm2": {"Sn": 1.81, "Zr": 5.44}, "method": "Learned potentials made this structure. NEP89 quenched the two films, and PET-MAD relaxed them, and then, with every mass set to 25 u, melted the middle of the stack at 5000 K, held it at 3200 K for 4.5 ps, cooled it to 1400 K in 9 ps and then to 100 K, and relaxed it. r²SCAN at 500 eV (PAW, Γ point, dipole correction) then relaxed it for up to 12 steps, towards 0.12 eV/Å. Atoms tagged 0 stayed where the potentials put them, and those tagged 2 moved as one body. The undoped stacks' and crystalline oxides' values were calculated beforehand in the DFT code, with the same PAW files. A threshold shift is the vacuum step of a blank, which is the same stack with a layer of HfO₂, less this stack's.", "check_against_measurements": "This method missed its check: for six elements, differences between mean shifts were 0.32 V off, where 0.25 was allowed and predicting no change gives 0.44. That supports a large change's direction, and not its size. The other quantities are unchecked. No measured shift was compared for Sn. No measured shift was compared for Zr.", "limits": "There is no silicon channel, gate metal or fixed charge, and the layer was put at the interface by hand. The potentials have no explicit long-range electrostatics. PET-MAD's energies favour large dipoles more than r²SCAN's do, so it probably exaggerates differences between layers. The slab's free faces can set its gap. The melt's height is fixed by an assumed volume for each oxide, which the added thickness mostly repeats.", "note": "This is one small glass. Its step scatters from glass to glass by 0.6 to 1.2 V, depending on the layer, so only the mean of many is a prediction. A state's shares are as the DFT code divides it among the atoms, and another division would give other shares.", "zero_of_the_shifts": "The blank only adds HfO₂ to HfO₂, which should shift nothing, yet its vacuum step lies 0.26 ± 0.05 V from that of the stack with no layer, for an unknown cause. So the zero of these shifts is unsure by about that much, and those from the blank were mostly more negative than the measured ones. This layer's mean shift is negative from the blank and positive from the stack with no layer, so the calculation doesn't show which way it moves a threshold.", "threshold_shift_of_all_cells_V": {"mean": -0.15, "standard_error": 0.069, "cells": 124, "mean_from_the_stack_with_no_layer": 0.107}, "r2SCAN": {"vacuum_step_hafnia_less_silica_eV": -0.597, "slab_gap_eV": 3.264, "highest_filled_state_shares": {"Si": 0.0, "O": 0.96, "Hf": 0.04, "Zr": 0.0, "Sn": 0.0}, "lowest_empty_state_shares": {"Si": 0.06, "O": 0.55, "Hf": 0.02, "Zr": 0.11, "Sn": 0.25}, "threshold_shift_V": -0.796, "largest_force_left_eV_per_angstrom": 0.096, "dopants": {"Sn": {"effective_coordination_number": 4.69, "oxygen_bond_angstrom": 2.012, "share_of_its_oxygens_on_Si": 0.38, "share_of_its_oxygens_on_Hf": 0.38}, "Zr": {"effective_coordination_number": 5.48, "oxygen_bond_angstrom": 2.105, "share_of_its_oxygens_on_Si": 0.31, "share_of_its_oxygens_on_Hf": 0.62}}, "Si_O_Si_bridges": 43, "oxygens_on_one_Si": 10, "O_O_bonds": 0}, "structure_from_the_learned_potentials": {"cell_angstrom": [10.5, 10.5, 29.0], "elements": "Si O O O O O O O O O Si Si O Si O O O O O Si O O Si Si Si O O Si O O O O O Si Si Si Si O O O Si O Si O O Si O Si O O O O O O O Si Si O O Si O Si Si O O Si O O O O O Si Hf Hf O Hf Hf O O O Hf O Hf O O O O O O O O O O O Hf Hf O O O O O O O O O O O Hf O O O Hf O Hf Hf O Hf O O Hf O Hf Hf O O Hf O O Hf O O Hf Hf O Hf O O O Hf O Hf O O Hf Zr O Zr O Zr Zr O O Zr O Sn O Zr O Sn O O O O O O O O O", "tags": "010010000000111110100001100110100011110101010110101010110010011000011110111212122212222222211122112221121221121212111212122211122111212111121221111111111111111111111111", "positions_angstrom": [[1.001, 0.464, 6.239], [0.692, 9.186, 10.214], [0.733, 9.462, 5.612], [10.414, 1.648, 5.898], [0.426, 9.628, 12.996], [9.079, 9.995, 8.576], [3.467, 5.588, 7.451], [7.79, 6.24, 5.251], [2.524, 7.428, 5.626], [0.857, 7.606, 7.564], [3.625, 1.691, 6.703], [9.263, 5.832, 5.834], [9.441, 1.512, 12.583], [0.896, 9.844, 14.548], [5.231, 1.865, 10.296], [4.445, 0.928, 14.152], [7.26, 6.54, 11.683], [1.061, 4.887, 7.801], [8.064, 9.65, 13.021], [0.24, 6.236, 8.194], [2.949, 3.075, 7.189], [9.174, 3.035, 7.93], [0.988, 7.881, 5.961], [7.752, 5.08, 11.279], [2.091, 4.0, 11.163], [4.939, 6.402, 5.303], [7.831, 2.153, 5.873], [8.186, 0.721, 13.238], [10.483, 6.258, 9.756], [4.55, 7.909, 7.383], [0.668, 3.198, 11.126], [6.599, 3.22, 7.93], [0.977, 0.293, 7.845], [2.572, 4.368, 8.064], [6.567, 2.361, 11.102], [0.095, 10.326, 9.173], [0.024, 5.962, 11.343], [7.122, 9.14, 10.429], [10.41, 6.859, 5.241], [5.262, 8.624, 12.181], [3.802, 6.824, 6.418], [7.824, 2.272, 10.096], [9.294, 2.764, 6.307], [7.847, 4.815, 9.665], [5.089, 1.95, 6.035], [5.515, 8.696, 10.585], [2.748, 4.119, 9.661], [7.906, 3.385, 8.908], [6.682, 3.876, 11.776], [3.947, 0.714, 7.936], [1.626, 1.249, 12.378], [9.305, 6.053, 7.458], [10.415, 1.047, 10.189], [6.349, 5.993, 7.413], [1.522, 5.443, 11.691], [0.282, 1.696, 11.616], [7.565, 9.588, 8.907], [6.233, 4.165, 5.476], [10.341, 7.412, 12.012], [6.339, 5.727, 5.806], [6.504, 0.295, 8.681], [5.004, 0.627, 9.186], [0.88, 8.657, 11.777], [2.498, 0.951, 5.791], [7.126, 8.416, 7.888], [6.422, 2.822, 6.344], [9.533, 4.225, 5.581], [9.292, 4.999, 11.824], [5.458, 7.335, 9.692], [2.331, 6.602, 14.887], [4.512, 9.827, 10.019], [5.906, 7.376, 8.118], [1.798, 3.464, 19.593], [8.534, 6.322, 19.795], [8.379, 9.813, 17.16], [8.886, 7.013, 23.33], [5.33, 5.227, 19.454], [1.882, 8.267, 21.746], [3.745, 9.57, 20.089], [1.885, 0.293, 21.94], [3.634, 9.679, 22.229], [5.384, 8.267, 21.748], [1.99, 10.287, 19.139], [0.138, 5.863, 23.754], [3.634, 3.056, 23.701], [8.885, 5.541, 21.944], [0.135, 8.303, 23.702], [5.383, 3.017, 21.744], [7.131, 3.055, 23.7], [7.134, 8.306, 23.705], [3.636, 0.616, 23.754], [2.992, 9.298, 17.542], [3.543, 4.538, 20.093], [4.557, 8.326, 15.602], [3.635, 4.428, 22.229], [0.135, 9.678, 22.232], [2.395, 8.179, 12.099], [10.254, 3.599, 16.135], [0.135, 3.055, 23.699], [7.134, 0.616, 23.759], [1.885, 3.018, 21.744], [7.232, 9.452, 20.071], [0.047, 4.413, 20.21], [3.635, 5.866, 23.757], [4.467, 7.039, 18.658], [8.884, 8.268, 21.748], [5.387, 0.292, 21.94], [7.239, 0.953, 17.271], [5.297, 3.868, 18.078], [5.384, 5.542, 21.941], [5.276, 6.652, 13.681], [7.134, 9.678, 22.234], [8.18, 1.144, 19.121], [1.886, 7.013, 23.328], [8.502, 4.532, 16.475], [7.257, 4.477, 20.122], [5.436, 8.718, 19.465], [8.884, 0.291, 21.945], [9.197, 7.773, 18.532], [5.385, 1.763, 23.328], [7.524, 7.585, 14.825], [8.884, 1.764, 23.329], [5.384, 7.013, 23.33], [7.133, 5.866, 23.754], [5.654, 10.079, 17.768], [4.009, 3.428, 16.639], [2.502, 1.641, 19.329], [0.135, 0.616, 23.755], [1.886, 1.765, 23.328], [5.595, 1.732, 16.295], [0.265, 9.757, 20.116], [3.274, 7.309, 17.014], [7.133, 4.429, 22.229], [7.319, 6.276, 16.901], [0.136, 4.429, 22.229], [2.503, 9.465, 14.685], [6.682, 6.9, 19.705], [4.475, 3.503, 14.656], [9.029, 9.773, 19.151], [1.887, 5.543, 21.938], [1.176, 5.188, 15.969], [3.631, 8.306, 23.7], [8.884, 3.017, 21.746], [8.896, 3.122, 19.403], [3.452, 7.774, 13.753], [0.113, 2.546, 18.633], [4.187, 10.353, 16.144], [3.135, 3.42, 12.232], [6.015, 2.365, 14.363], [8.961, 7.876, 16.321], [9.837, 6.086, 15.813], [6.998, 4.255, 15.056], [2.763, 2.159, 13.766], [6.81, 1.454, 12.469], [6.981, 7.965, 12.988], [2.017, 3.494, 15.08], [0.968, 1.965, 16.758], [8.997, 4.991, 18.398], [6.0, 6.074, 15.417], [10.41, 8.883, 15.428], [4.296, 5.566, 16.375], [0.854, 0.928, 14.952], [7.784, 1.186, 14.779], [1.62, 6.419, 17.464], [7.951, 2.849, 17.446], [2.179, 3.831, 17.556], [0.605, 0.199, 17.708], [3.033, 1.504, 16.531]]}, "structure_after_r2SCAN": {"cell_angstrom": [10.5, 10.5, 29.0], "elements": "Si O O O O O O O O O Si Si O Si O O O O O Si O O Si Si Si O O Si O O O O O Si Si Si Si O O O Si O Si O O Si O Si O O O O O O O Si Si O O Si O Si Si O O Si O O O O O Si Hf Hf O Hf Hf O O O Hf O Hf O O O O O O O O O O O Hf Hf O O O O O O O O O O O Hf O O O Hf O Hf Hf O Hf O O Hf O Hf Hf O O Hf O O Hf O O Hf Hf O Hf O O O Hf O Hf O O Hf Zr O Zr O Zr Zr O O Zr O Sn O Zr O Sn O O O O O O O O O", "tags": "010010000000111110100001100110100011110101010110101010110010011000011110111212122212222222211122112221121221121212111212122211122111212111121221111111111111111111111111", "positions_angstrom": [[1.001, 0.464, 6.239], [0.704, 9.113, 10.128], [0.733, 9.462, 5.612], [10.414, 1.648, 5.898], [0.496, 9.655, 12.854], [9.079, 9.995, 8.576], [3.467, 5.588, 7.451], [7.79, 6.24, 5.251], [2.524, 7.428, 5.626], [0.857, 7.606, 7.564], [3.625, 1.691, 6.703], [9.263, 5.832, 5.834], [9.529, 1.528, 12.568], [1.01, 9.853, 14.4], [5.259, 1.865, 10.29], [4.654, 0.917, 14.016], [7.339, 6.545, 11.589], [1.061, 4.887, 7.801], [8.156, 9.629, 12.926], [0.24, 6.236, 8.194], [2.949, 3.075, 7.189], [9.174, 3.035, 7.93], [0.988, 7.881, 5.961], [7.792, 5.058, 11.267], [2.152, 3.98, 11.146], [4.939, 6.402, 5.303], [7.831, 2.153, 5.873], [8.289, 0.689, 13.174], [10.493, 6.238, 9.757], [4.55, 7.909, 7.383], [0.736, 3.166, 11.07], [6.599, 3.22, 7.93], [0.977, 0.293, 7.845], [2.572, 4.368, 8.064], [6.612, 2.34, 11.075], [0.103, 10.296, 9.159], [0.057, 5.928, 11.343], [7.113, 9.14, 10.422], [10.41, 6.859, 5.241], [5.299, 8.657, 12.16], [3.802, 6.824, 6.418], [7.862, 2.254, 10.07], [9.294, 2.764, 6.307], [7.865, 4.808, 9.655], [5.089, 1.95, 6.035], [5.501, 8.71, 10.561], [2.79, 4.135, 9.643], [7.906, 3.385, 8.908], [6.725, 3.848, 11.766], [3.947, 0.714, 7.936], [1.722, 1.249, 12.346], [9.305, 6.053, 7.458], [10.46, 0.988, 10.204], [6.349, 5.993, 7.413], [1.548, 5.403, 11.692], [0.368, 1.674, 11.601], [7.565, 9.588, 8.907], [6.233, 4.165, 5.476], [10.387, 7.386, 12.004], [6.339, 5.727, 5.806], [6.504, 0.295, 8.681], [5.005, 0.634, 9.184], [0.929, 8.616, 11.692], [2.498, 0.951, 5.791], [7.126, 8.416, 7.888], [6.422, 2.822, 6.344], [9.533, 4.225, 5.581], [9.326, 4.959, 11.827], [5.447, 7.34, 9.688], [2.503, 6.667, 14.791], [4.499, 9.839, 10.01], [5.906, 7.376, 8.118], [2.035, 3.489, 19.386], [8.833, 6.324, 19.578], [8.546, 9.778, 16.901], [9.152, 6.985, 23.089], [5.599, 5.267, 19.249], [2.148, 8.239, 21.505], [4.01, 9.581, 19.853], [2.152, 0.265, 21.7], [3.901, 9.651, 21.989], [5.651, 8.239, 21.507], [2.236, 10.263, 18.981], [0.404, 5.835, 23.513], [3.901, 3.028, 23.46], [9.151, 5.513, 21.703], [0.401, 8.275, 23.462], [5.65, 2.989, 21.504], [7.397, 3.027, 23.459], [7.4, 8.278, 23.464], [3.902, 0.588, 23.513], [3.112, 9.333, 17.331], [3.799, 4.532, 19.857], [4.692, 8.391, 15.412], [3.901, 4.4, 21.989], [0.401, 9.65, 21.991], [2.45, 8.142, 11.973], [10.451, 3.56, 16.026], [0.402, 3.027, 23.458], [7.4, 0.588, 23.518], [2.152, 2.99, 21.504], [7.515, 9.466, 19.815], [0.302, 4.469, 19.972], [3.902, 5.838, 23.516], [4.73, 7.063, 18.442], [9.15, 8.24, 21.507], [5.653, 0.264, 21.699], [7.428, 0.929, 17.049], [5.55, 3.913, 17.878], [5.65, 5.514, 21.7], [5.41, 6.651, 13.569], [7.401, 9.65, 21.993], [8.432, 1.132, 18.867], [2.153, 6.985, 23.087], [8.693, 4.504, 16.276], [7.51, 4.472, 19.895], [5.737, 8.721, 19.261], [9.15, 0.263, 21.704], [9.448, 7.772, 18.29], [5.652, 1.735, 23.087], [7.67, 7.548, 14.686], [9.151, 1.736, 23.089], [5.651, 6.985, 23.089], [7.4, 5.838, 23.513], [5.841, 10.06, 17.538], [4.206, 3.44, 16.519], [2.713, 1.644, 18.957], [0.402, 0.588, 23.514], [2.152, 1.737, 23.087], [5.73, 1.77, 16.188], [0.532, 9.67, 19.917], [3.45, 7.324, 16.85], [7.4, 4.401, 21.988], [7.479, 6.218, 16.751], [0.402, 4.401, 21.988], [2.63, 9.544, 14.47], [6.979, 6.907, 19.503], [4.611, 3.498, 14.534], [9.368, 9.813, 18.841], [2.154, 5.515, 21.697], [1.344, 5.197, 15.813], [3.897, 8.278, 23.459], [9.15, 2.989, 21.505], [9.089, 3.106, 19.184], [3.577, 7.823, 13.609], [0.334, 2.531, 18.513], [4.365, 10.384, 15.959], [3.243, 3.392, 12.149], [6.154, 2.382, 14.248], [9.139, 7.846, 16.146], [10.007, 6.051, 15.603], [7.166, 4.247, 14.85], [2.894, 2.14, 13.714], [6.92, 1.415, 12.403], [7.054, 7.963, 12.891], [2.115, 3.591, 14.806], [1.117, 1.933, 16.65], [9.233, 4.982, 18.167], [6.172, 6.028, 15.264], [10.614, 8.817, 15.272], [4.457, 5.564, 16.207], [0.87, 0.903, 14.874], [7.883, 1.133, 14.716], [1.834, 6.406, 17.334], [8.129, 2.84, 17.236], [2.362, 3.834, 17.348], [0.655, 0.162, 17.629], [3.146, 1.554, 16.174]]}, "run_times": ["melt and quench of 2 cells with the learned potential PET-MAD, 64 runs (168 atoms): 4,384 to 7,392 s each on 4 vCPUs (AMD EPYC).", "r²SCAN relaxation, 128 runs (168 atoms): 112 to 1,447 s each on 16 vCPUs (AMD EPYC, Intel Xeon).", "HSE06 single point, 4 runs (168 atoms): 461 to 690 s each on 16 vCPUs (AMD EPYC, Intel Xeon)."]}